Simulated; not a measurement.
{"formula": "Nb5Pd4P4", "space_group": "I4/m", "property": "thermal expansion", "method": {"name": "the quasi-harmonic approximation to first order (Grüneisen's relation), by finite displacements in r²SCAN", "program": "The DFT code for the forces and stresses, with our own scripts for the phonons and their sums", "known_error": "In our test of r²SCAN on 24 metals, mostly elements, the mean coefficient near 300 K was typically 10% from the measured one, and nine in ten were within 27%, while along an axis r²SCAN and PBEsol differed by up to 7 × 10⁻⁶/K in seven metals, and by 17 in a layered one."}, "notes": ["The phonons are frozen waves at 2 special wavevectors, in supercells of up to 26 atoms, with the crystal pulled and pushed by up to 0.8%.", "The modes and the stiffness are kept as at 0 K, so above 300 K a real crystal's coefficient usually rises further than these do.", "The full quasi-harmonic approximation, which lets the crystal soften as it swells, is no surer than the first order. Here the full approximation takes each frequency as a straight line in the strain. In our test on seven cubic crystals, a fifth to a third of its rise over the first-order value came from that simplification.", "In our test, a finer set of wavevectors typically moved the Grüneisen parameter of a group of modes by under 0.1, but by up to 0.4, and its mean frequency by up to 6%.", "The listed modes are at the volume of 0 K, and their Grüneisen parameters are for pressure from all sides. A single mode's is less sure than a group's, above all at a low frequency.", "In a metal the axes are much less sure than their mean.", "Left out are defects, melting and other changes of phase, and any anharmonicity beyond the modes' shift with strain.", "A mean coefficient is over the directions, and at one temperature unless a range is named. The bulk moduli are Reuss's bound. Those at 0 and 300 K are the static lattice's at those temperatures' volumes, so they have only the softening that comes from swelling. The modes are grouped by frequency, and their Grüneisen parameters are weighted by heat capacity. Those, the thermal pressures and any compliances are at the volume of 0 K with zero-point motion, and the mean coefficient is the thermal pressure over three times the modulus there.", "Wavevectors q are in the reciprocal axes of the conventional cell."], "values": {"mean_linear_expansion_at_300_K_1e-6_per_K": 8.7, "expansion_by_axis_at_300_K_1e-6_per_K": {"a": 7.7, "b": 7.7, "c": 10.7}, "thermal_pressure_by_axis_at_300_K_MPa_per_K": {"a": 4.9, "b": 4.9, "c": 5.9}, "compliances_at_0_K_per_TPa": {"S11 + S12": 4.1, "S13": -2.11, "S33": 5.35}, "mean_linear_expansion_by_temperature_1e-6_per_K": {"100 K": 5.4, "200 K": 7.9, "300 K": 8.7, "400 K": 9.0, "500 K": 9.2, "700 K": 9.4, "1000 K": 9.4, "1300 K": 9.5}, "mean_linear_expansion_from_300_to_1000_K_1e-6_per_K": 9.3, "fully_quasi_harmonic_expansion_at_300_K_1e-6_per_K": 9.2, "mean_gruneisen_parameter_at_300_K": 2.03, "mean_frequency_by_third_of_the_modes_cm-1": {"lowest": 107, "middle": 178, "highest": 332}, "gruneisen_parameter_by_third_of_the_modes": {"lowest": 2.3, "middle": 2.0, "highest": 1.8}, "part_of_mean_expansion_by_third_of_the_modes_1e-6_per_K": {"lowest": 3.5, "middle": 3.0, "highest": 2.2}, "thermal_pressure_at_300_K_MPa_per_K": 5.1, "zero_point_swelling_percent_of_volume": 0.4, "volume_at_300_K_Å3_per_atom": 15.16, "density_at_300_K_g_per_cm3": 8.54, "static_bulk_modulus_GPa": 200, "bulk_modulus_at_0_K_GPa": 196, "bulk_modulus_at_300_K_GPa": 191, "heat_capacity_at_constant_pressure_at_300_K_J_per_K_mol_atoms": 23.3, "specific_heat_at_300_K_J_per_g_K": 0.299, "electrons_part_of_heat_capacity_J_per_K_mol_atoms": 0.3, "calculated_wavevectors": [{"at": "q = (1/2, 1/2, 0)", "percent_of_zone": 50.0, "modes_as_cm-1_and_gruneisen_parameter": [[67, 2.3], [68, 2.1], [69, 1.1], [75, 2.5], [85, 3.7], [99, 2.5], [104, 2.9], [111, 3.0], [117, 2.5], [119, 2.7], [131, 2.5], [131, 2.2], [136, 2.5], [137, 2.5], [152, 2.2], [158, 2.0], [163, 1.9], [169, 2.9], [169, 2.1], [172, 2.27], [180, 1.85], [184, 1.93], [189, 1.89], [191, 1.83], [213, 1.83], [214, 1.87], [220, 1.61], [287, 1.9], [291, 1.94], [306, 1.81], [308, 1.53], [344, 1.84], [347, 1.82], [355, 1.83], [355, 1.78], [357, 1.76], [358, 1.73], [376, 1.69], [388, 1.56]]}, {"at": "q = (1/2, 0, 1/2)", "percent_of_zone": 50.0, "modes_as_cm-1_and_gruneisen_parameter": [[88, 2.4], [89, 2.0], [94, 1.4], [98, 1.9], [110, 2.3], [110, 1.9], [116, 1.8], [117, 2.4], [121, 1.9], [130, 2.2], [135, 2.6], [139, 2.0], [144, 2.0], [155, 2.1], [157, 2.1], [158, 1.9], [160, 2.6], [165, 1.7], [172, 2.12], [183, 1.93], [184, 1.62], [186, 2.03], [192, 2.09], [198, 2.06], [202, 1.67], [210, 2.09], [211, 2.16], [263, 1.77], [284, 1.92], [285, 1.93], [287, 1.87], [345, 1.93], [350, 1.83], [368, 1.74], [369, 1.76], [393, 1.58], [393, 1.52], [394, 1.52], [400, 1.43]]}]}, "measured": ["Measured: volume 14.86 Å³/atom (295 K, diffraction)."], "structure": {"cell": {"a": 10.383, "c": 3.623}, "sites": [["Nb", "2a", 0, 0, 0], ["Nb", "8h", 0.3125, 0.3778, 0], ["Pd", "8h", 0.1155, 0.5955, 0], ["P", "8h", 0.0594, 0.2437, 0]], "relaxed_in": "r²SCAN", "starting_structure": "a measured one from the Crystallography Open Database"}, "ground_state": {"method": "r²SCAN", "program": "dft", "energy_above_hull_meV_per_atom": 18, "magnetic_order": "none"}, "notes_on_the_results": {"notes": ["The wavevectors were chosen by the learned potentials PET-OMAD and PET-MAD, which give 8.6 and 10.1 × 10⁻⁶/K for the mean coefficient at 300 K, on structures that the potentials relaxed and DFT didn't. In our tests such a set typically missed a denser one's mean coefficient by 1%, and one time in ten by 4%, and an axis by three times as much.", "No mode at these wavevectors has a negative Grüneisen parameter.", "In DFT the crystal has no imaginary mode at the wavevectors that were calculated for these numbers, near the volume that zero-point motion gives it. The electrons are smeared by 0.25 eV, which can hide an instability that comes from states near the Fermi level. The crystal is stable throughout the zone in the learned potentials PET-OMAD, PET-MAD and PET-OMat, on structures that the potentials relaxed and DFT didn't.", "A separate calculation of its harmonic spectrum, by frozen waves, found no imaginary mode at its own wavevectors."]}, "run_times": {"this_property": ["The learned potential PET-OMAD, relaxation, and quasi-harmonic phonons in supercells (13-atom unit cell): 50 s on 4 vCPUs (Intel Xeon).", "The learned potential PET-MAD, relaxation, and quasi-harmonic phonons in supercells (13-atom unit cell): 81 s on 4 vCPUs (Intel Xeon).", "The learned potential PET-OMat, relaxation, and quasi-harmonic phonons in supercells (13-atom unit cell): 50 s on 4 vCPUs (Intel Xeon).", "r²SCAN single point, 18 runs (13 atoms, 180 k-points): 8 to 46 s each on 4 vCPUs, summing to 6.1 min.", "r²SCAN single point, 4 runs (13 atoms, 180 k-points): 29 to 32 s each on 4 vCPUs (Intel Xeon), summing to 2.0 min.", "r²SCAN single point, 140 runs (26 atoms): from 29 s to 85 s (both of those: 80 k-points) on 16 vCPUs (Intel Xeon), summing to 2.1 h.", "Together these used 35 vCPU-hours."]}}